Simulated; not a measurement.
{"capacitor": "A film of wurtzite Al₀.₈₆B₀.₁₄N (0001), 8 cation planes thick, at the polar bulk's lattice, between Si-ended NiSi₂(111) electrodes", "model": "It's a periodic stack at 0 K, which starts as one domain with abrupt, coherent interfaces, though the search may move their outermost anions. One slab of the electrode joins the film's top to the next image's bottom, which shorts the capacitor. The cell's area is 55.8 Å², each plane has 7 of the film's cations, and the electrodes are strained onto it. The alloy is one ordered arrangement, with the same composition in every layer, and its rarer cations in zigzag chains of neighbours across the film, so its gap can differ from a random alloy's. Unless a change is named, the film starts stoichiometric, in whole bilayers. Polarisation is counted from the flat, layered form's, so it points to the metal-polar face.", "method": "Plane-wave PAW DFT in VASP 6.6.1 at 520 eV, with 4 irreducible k-points, Gaussian smearing of 0.15 eV and no spin. For each face the learned potential PET-MAD proposed structures, from a basin-hopping search of the registry and the outermost atoms' places, at one orientation of the electrode. Where it found several low ones, they were ranked by three DFT steps each, in a film of 6 cation planes whose middle was held as in the bulk. The whole stack's atoms and its third cell vector were then relaxed in r²SCAN+rVV10, with PET-MAD proposing the steps. Every other method is a single point on that structure. A barrier is the distance from the Fermi level to the film's band edge, extrapolated to its outermost cations along the straight line of the electrostatic potential at its middle's atoms, whose slope is the field. In a polar (001) fluorite that line is fitted with a tail from each face, which falls to 31% a plane, so its field is the one that the middle would have without the faces' distortions. r²SCAN+rVV10's edges are those of a crystal that repeats the film's middle, on a Γ-centred mesh and without spin–orbit coupling. Each other method's edges are those, moved by its difference from r²SCAN+rVV10 in the bulk. r²SCAN+rVV10, PBEsol, LDA and RPBE, whose gaps are too small, are each self-consistent in the whole stack. The values with HSE06's edges keep r²SCAN+rVV10's potential and Fermi level in the stack. The polarisation is the Berry phase of the crystal that repeats the middle, and the displacement field adds the electrons' response to the film's field, by PBEsol's optical permittivity. A layer's offset is null where it lacks a fifth or more of the bulk's anions. A contact is a pair within 1.2 times the sum of its covalent radii, and isn't a bond where anions lie between two metals.", "known_errors": "These ideal interfaces miss our marks against measured ones, which are rough, oxidised and full of defects. Our 52 barriers with HSE06's edges are a mean of 0.6 eV (28%) off, counting three that we couldn't calculate as wholly wrong, and their changes between electrodes 0.47 eV (94%), with 71% of signs right. In GaN the Fermi level always came out too near the valence band, by up to 1.2 eV. In our own tests, HSE06 in the whole stack differed from its edges alone by a mean of 0.15 eV, and by up to 0.7 (25%). An electrode twice as thick moved two stacks' barriers by up to 0.07 eV (3%), and Quantum ESPRESSO matched VASP's PBEsol barriers to a mean of 0.01 eV (under 1%). The barriers' changes on switching also miss our mark. Eight are a mean of 0.7 eV (130%) from measured ones, which is worse than guessing no change. SrRuO₃'s screening length on BaTiO₃ is 2.1 and 3.4 times two measured ones. An electrode twice as thick moved two stacks' changes by 0.05 eV (14 and 10%). Faces of nearly the same energy can have very different barriers, and the search can miss a lower one. Between HfO₂, Hf₀.₅Zr₀.₅O₂ and ZrO₂ on one electrode, beyond the usual shift between those films, 30% of the barriers differed by over 0.25 eV (14% of their mean), and the worst by 2.5 eV, which can reverse the change on switching. So such a difference may come from the face that was found, and not from the film or electrode.", "numerical_checks": "The relaxation took 4 DFT points, and left a largest force of 0.019 eV/Å. A single point with spin ended with no moment over 0.05 µB. A finer k-mesh moves PBEsol's barriers by up to 0.018 eV (0.4% of its gap), and the voltage across the film from 0.611 to 0.609 V (by 0%).", "doubts": ["The electrode is strained by up to 5.8%."], "the_film's_bulk": {"lattice": "stress-free", "atoms_in_its_cell": 28, "that_cell's_r²SCAN+rVV10_edges_A": [8.015, 8.035, 4.827], "angles_deg": [90.0, 90.0, 120.0], "gaps_eV": {"r²SCAN+rVV10": 5.15, "PBEsol": 4.47, "LDA": 4.57, "RPBE": 4.58, "TASK": 6.17, "HSE06": 5.92}, "the_polar_phase's_r²SCAN+rVV10_polarisation_across_the_film_uC_per_cm2": 138.1, "its_PBEsol_optical_permittivity": 4.79}, "the_electrodes": {"crystal": "fluorite-type NiSi₂", "face": "Si-ended NiSi₂(111)", "r²SCAN+rVV10_bulk_a_b_c_A": [5.373, 5.373, 5.373], "principal_strains_to_fit_the_film_percent": [5.8, 5.4], "atomic_planes": 9, "atoms_in_its_first_plane": {"Si": 4}}, "on_switching": {"about": "The downward state is the upward one inverted. Each polarity has its own lowest interfaces, so these include any change in their bonding or registry, which a real electrode may not follow. The effective screening length is ε₀ times the barrier's change over the displacement field's, and is negative where that bonding outweighs the imperfect screening.", "either_electrode": {"electron_barrier_with_the_polarisation_pointing_away_less_towards_it_eV": {"r²SCAN+rVV10": -0.71, "PBEsol": -0.61, "LDA": -0.59, "RPBE": -0.64, "the_methods_agree_in_sign": "yes", "PBEsol_on_a_finer_k-mesh": -0.61}, "r²SCAN+rVV10_effective_screening_length_A": -0.022}}, "polarised_upwards": {"outcome": "It stays polar, with 102% of the bulk's polarisation across its middle.", "between_the_outermost_cation_planes_A": 16.96, "barriers_at_the_bottom_and_top_eV": {"HSE06's edges on r²SCAN+rVV10's line-up": {"for_electrons": [2.23, 2.94], "for_holes": [3.72, 3.01]}, "r²SCAN+rVV10": {"for_electrons": [2.11, 2.82], "for_holes": [3.07, 2.37]}, "PBEsol": {"for_electrons": [1.75, 2.37], "for_holes": [2.75, 2.14]}, "LDA": {"for_electrons": [1.84, 2.43], "for_holes": [2.77, 2.18]}, "RPBE": {"for_electrons": [1.83, 2.47], "for_holes": [2.78, 2.15]}, "PBEsol_on_a_finer_k-mesh": {"for_electrons": [1.77, 2.38], "for_holes": [2.73, 2.12]}}, "upward_field_in_the_film_MV_per_cm": {"r²SCAN+rVV10": 4.2, "PBEsol": 3.6, "LDA": 3.5, "RPBE": 3.8}, "r²SCAN+rVV10_in_the_middle": {"upward_polarisation_of_its_structure_at_no_field_uC_per_cm2": 140.7, "upward_displacement_field_uC_per_cm2": 142.5, "strain_across_the_film_percent": 0.2}, "r²SCAN+rVV10_cation_planes_from_the_bottom": {"height_A": [0.0, 2.42, 4.84, 7.26, 9.68, 12.1, 14.52, 16.96], "cations'_offset_above_their_layer's_anions_A": [0.54, 0.57, 0.57, 0.57, 0.57, 0.57, 0.57, 0.58], "that_offset_in_the_bulk_A": [0.56, 0.56, 0.56, 0.56, 0.56, 0.56, 0.56, 0.56], "states_at_the_Fermi_level_per_eV_and_cation": [0.0057, 0.00096, 9e-05, 1.5e-05, 5.2e-05, 0.00046, 0.0024, 0.022], "cations'_mean_Bader_charge_e": [2.36, 2.36, 2.36, 2.36, 2.36, 2.36, 2.36, 2.25]}, "r²SCAN+rVV10_interfaces": {"bottom": {"outermost_cations_to_the_electrode's_first_plane_A": 2.31, "that_plane's_buckling_A": 0.68, "outermost_non-metals'_heights_beyond_those_cations_A": {"N": [0.37, 0.4, 0.51, 0.54, 0.66, 0.67, 0.67]}, "contacts_from_the_film_to_the_electrode": [{"pair": "N–Si", "per_nm2": 12.6, "shortest_and_mean_A": [1.85, 1.91]}, {"pair": "B–Si", "per_nm2": 1.8, "shortest_and_mean_A": [2.14, 2.14]}], "Bader_charge_of_the_electrode's_nearer_half_e_per_nm2": 6.16, "outermost_non-metals'_mean_Bader_charges_e": {"N": -2.33}, "search": "PET-MAD relaxed 192 structures, and DFT tried 4. In J/m² over the chosen one they had 0.00, 0.03, 0.04, 0.17 in r²SCAN+rVV10, roughly, and 0.00, 0.07, 0.10, 0.19 on PET-MAD."}, "top": {"outermost_cations_to_the_electrode's_first_plane_A": 2.31, "that_plane's_buckling_A": 0.1, "outermost_non-metals'_heights_beyond_those_cations_A": {"N": [-0.86, -0.61, -0.6, -0.55, -0.49, -0.49, -0.48]}, "contacts_from_the_film_to_the_electrode": [{"pair": "Al–Si", "per_nm2": 9.0, "shortest_and_mean_A": [2.43, 2.54]}, {"pair": "Al–Ni", "per_nm2": 5.4, "shortest_and_mean_A": [2.71, 2.77]}], "Bader_charge_of_the_electrode's_nearer_half_e_per_nm2": -5.08, "outermost_non-metals'_mean_Bader_charges_e": {"N": -2.37}, "search": "PET-MAD relaxed 192 structures, and DFT tried 4. In J/m² over the chosen one they had 0.26, 0.00, 0.00, 0.50 in r²SCAN+rVV10, roughly, and -0.03, 0.00, 0.01, 0.19 on PET-MAD."}}, "r²SCAN+rVV10_structure": {"formula": "N56B8Al48Si24Ni12", "cell_A": [[8.015, 0.0, 0.0], [-4.021, 6.956, 0.0], [1.709, -1.806, 28.978]], "only_these_atoms_are_printed": "those from 0.7 Å inside the outermost cations' planes to 3.7 Å outside", "atoms_x_y_z_A": "Ni -0.03 4.64 -3.41; Ni 2.10 1.14 -3.12; Ni 3.90 4.54 -3.08; Ni 6.07 1.24 -3.08; Si 0.17 6.75 -2.49; Si 1.74 3.44 -2.48; Si -1.93 3.74 -2.46; Si 4.02 2.30 -2.39; Si 7.95 0.02 -1.80; N 1.28 3.38 -0.67; N 0.42 6.38 -0.67; N -1.76 4.18 -0.66; N 3.99 2.30 -0.54; N 1.39 0.26 -0.51; N 3.49 5.65 -0.40; N 7.11 1.12 -0.37; Al -0.48 2.93 -0.08; Al 1.71 5.11 -0.08; Al -1.32 5.95 -0.07; Al 4.48 4.05 -0.06; Al 5.25 1.01 -0.03; Al 2.23 1.87 -0.02; B 0.06 0.04 0.34; N -1.41 6.12 16.35; N 2.24 1.72 16.35; B 1.68 0.34 16.39; N 1.68 5.01 16.40; N -0.57 3.10 16.46; N 4.43 3.95 16.46; N 5.24 0.97 16.48; Al 3.44 5.47 16.90; Al 1.21 3.28 16.97; Al 0.44 6.30 16.97; Al 6.99 1.38 17.13; Al -1.87 4.35 17.15; Al 4.00 2.22 17.19; Si 5.75 2.77 19.21; Si 3.69 6.20 19.23; Si 1.72 2.83 19.31; Si -0.20 6.25 19.32; Ni -0.34 1.54 19.82; Ni 3.75 1.69 19.84; Ni -2.20 5.05 19.85; Ni 1.74 5.08 20.11; Si 1.74 0.44 20.38; Si 3.80 3.97 20.55; Si -0.26 3.87 20.56; Si 5.71 0.44 20.61"}}, "notes_on_the_results": {"doubts": ["In this stack, the bottom electrode's plane 3, counted from the film, rearranged, with atoms 0.6 Å (rms) from its crystal's sites."]}, "run_times": ["r²SCAN+rVV10 relaxation of the film's bulk crystal in VASP (28 atoms): 6,604 s on 32 vCPUs (AMD EPYC).", "r²SCAN+rVV10, PBEsol, LDA, RPBE, TASK band edges of the film's bulk crystal in VASP (28 atoms): 261 s on 32 vCPUs (Intel Xeon).", "HSE06 band edges of the film's bulk crystal in VASP (28 atoms): 4,354 s on 32 vCPUs (AMD EPYC).", "r²SCAN+rVV10 Berry phases and PBEsol optical permittivity of the film's bulk crystal in VASP (28 atoms): 1,156 s on 32 vCPUs (AMD EPYC).", "r²SCAN+rVV10 relaxation of an electrode's bulk crystal in VASP (12 atoms): 1,356 s on 16 vCPUs (AMD EPYC).", "search for an interface's structure with the learned potential PET-MAD, 2 runs (92 atoms): 389 to 437 s each on 32 vCPUs (AMD EPYC, Intel Xeon).", "first relaxation of a capacitor with the learned potential PET-MAD, 8 runs (120 to 148 atoms): 15 to 23 s each on 8 vCPUs (AMD EPYC).", "r²SCAN+rVV10 relaxation of a capacitor in VASP, with steps from PET-MAD, 8 runs (120 to 148 atoms): 844 to 1,771 s each on 32 vCPUs (AMD EPYC, Intel Xeon).", "r²SCAN+rVV10 single point of a capacitor in VASP, with Bader charges by critic2 (148 atoms): 746 s on 32 vCPUs (AMD EPYC).", "PBEsol, LDA, RPBE single points of a capacitor in VASP (148 atoms): 628 s on 32 vCPUs (Intel Xeon).", "PBEsol single point of a capacitor in VASP (148 atoms): 552 s on 32 vCPUs (AMD EPYC).", "r²SCAN+rVV10 single point of a capacitor with spin in VASP (148 atoms): 1,242 s on 32 vCPUs (Intel Xeon).", "single points of a capacitor in VASP, with no result: 763 s on 32 vCPUs (AMD EPYC).", "r²SCAN+rVV10 band edges and Berry phase of a crystal that repeats the film's middle in VASP (28 atoms): 175 s on 32 vCPUs (Intel Xeon)."]}